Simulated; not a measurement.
{"formula": "C12H10N2O3", "space_group": "P-1", "property": "refractive index and optical absorption", "method": {"name": "r²SCAN+rVV10 by independent particles, moved to HSE06's gap, without excitons, local fields, phonons or spin–orbit coupling", "program": "dft", "known_error": "In our tests on three crystals of molecules or rare-gas atoms the refractive index was 6 to 9% too high, partly because their relaxed cells are denser than the measured ones."}, "notes": ["Local fields, which are strong in a molecule or a molecular ion, would lower the index most along its bonds, and can halve the birefringence, though they hardly changed a carbonate's.", "The onsets rest on HSE06's gap, which is too narrow in such crystals, and leave out excitons, which lower a real edge and so take back much of that error, or reverse it. In our two tests, that gap lay 0.3 and 0.4 eV above the measured edge of absorption.", "Coordinates of k are in the reciprocal axes of the conventional cell.", "The remaining notes are on the crystal's structure and ground state.", "In a crystal of molecules, the gap in r²SCAN+rVV10 was typically 35 to 45% narrower than by G₀W₀ in our tests."], "values": {"refractive_index_at_long_wavelengths": 1.82, "electronic_permittivity": 3.31, "refractive_index_at_589_nm": 1.89, "refractive_index_at_589_nm_by_polarisation": {"nearly perpendicular to the bc plane": 1.55, "at 24° from c": 2.0, "at 20° from b": 2.08}, "birefringence_at_long_wavelengths": 0.445, "birefringence_at_589_nm": 0.534, "abbe_number": 13, "onset_of_direct_absorption_at_1_per_μm_eV": 2.92, "onset_above_band_gap_eV": 0.0, "onset_of_direct_absorption_at_10_per_μm_eV": 3.53, "direct_absorption_at_589_nm_per_μm": 0, "efficiency_of_an_ideal_solar_cell_0.5_μm_thick_by_direct_absorption_percent": 5.4}, "structure": {"cell": {"a": 6.994, "b": 7.575, "c": 10.848, "alpha": 84.3, "beta": 82, "gamma": 62.74}, "sites": [["C", "2i", 0.2019, 0.4769, 0.2197], ["C", "2i", 0.2002, 0.3165, 0.2931], ["C", "2i", 0.2287, 0.0551, 0.7516], ["C", "2i", 0.2314, 0.6467, 0.0144], ["C", "2i", 0.2321, 0.4696, 0.09], ["C", "2i", 0.2314, 0.1456, 0.238], ["C", "2i", 0.2491, 0.0327, 0.6241], ["C", "2i", 0.2647, 0.2978, 0.0356], ["C", "2i", 0.2648, 0.1365, 0.1091], ["C", "2i", 0.2699, 0.7401, 0.8011], ["C", "2i", 0.281, 0.8524, 0.5845], ["C", "2i", 0.2958, 0.7028, 0.6731], ["H", "2i", 0.0762, 0.7792, 0.0295], ["H", "2i", 0.1757, 0.3265, 0.3933], ["H", "2i", 0.1832, 0.6071, 0.2639], ["H", "2i", 0.2069, 0.1934, 0.7858], ["H", "2i", 0.232, 0.0194, 0.295], ["H", "2i", 0.2451, 0.1524, 0.5595], ["H", "2i", 0.2922, 0.2903, 0.9351], ["H", "2i", 0.2906, 0.0046, 0.0641], ["H", "2i", 0.302, 0.8216, 0.4869], ["H", "2i", 0.357, 0.6815, 0.0383], ["O", "2i", 0.2732, 0.5998, 0.8852], ["O", "2i", 0.2771, 0.5119, 0.5287], ["O", "2i", 0.43, 0.3626, 0.695], ["N", "2i", 0.2344, 0.9152, 0.8379], ["N", "2i", 0.3363, 0.5135, 0.6303]], "relaxed_in": "r²SCAN+rVV10", "starting_structure": "a measured one from the Crystallography Open Database"}, "ground_state": {"method": "r²SCAN+rVV10", "program": "dft", "energy_above_hull_meV_per_atom": 359, "magnetic_order": "none"}, "notes_on_the_results": {"notes": ["Every transition is moved up by 0.77 eV, which makes the least direct gap 2.92 eV, as in HSE06. That is also its band gap.", "The transition across r²SCAN+rVV10's least direct gap, at the zone-boundary point k = (0.5, 0, 0), is weak: its Kane energy 2|p|²/m is 0.22 eV, as a mean over polarisations. The first transition at that point whose mean Kane energy is 1 eV or more lies 2.34 eV higher.", "Some polarisation reaches 1 per μm at 2.92 eV, and at 3.55 eV all of them do, a spread of 0.63 eV. The first polarisation lies at 40° from c and the last at 42° from c, 80° apart.", "Up to 10 eV, the mean ε₂, smoothed by 0.1 eV, has peaks of 1.5 at 3.7 eV, 5.6 at 5.9 eV and 1.5 at 7.1 eV.", "Sunlight (AM1.5G) offers 2.4 mA/cm² above the band gap of 2.92 eV, of which a film 500 nm thick on a mirror, with no reflection at its front, absorbs 2.2. With only the radiative loss of a perfect absorber with that gap, a film's efficiency would be 5.4%.", "The remaining notes are on the crystal's structure and ground state.", "Its volume ends 8% smaller than in the measured structure from which it began. The calculation leaves out thermal and zero-point expansion."]}, "run_times": {"this_property": ["HSE06 single point with band energies (54 atoms, 24 k-points, bands at 4 k-points): 32 s on 32 vCPUs (Intel Xeon).", "r²SCAN+rVV10 single point with independent-particle optics (54 atoms, 40 k-points, 212 bands, k·p interpolation between the k-points): 39 s on 16 vCPUs (Intel Xeon).", "r²SCAN+rVV10 single point with independent-particle optics (54 atoms, 40 k-points, 1 k-point for the optics, 69 empty bands): 55 s on 16 vCPUs (Intel Xeon).", "Together these used 42 vCPU-minutes."]}}